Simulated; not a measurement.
{"formula": "WMo2S6", "space_group": "P3m1", "property": "orbital make-up of the electronic states", "method": {"name": "r²SCAN+rVV10, with Löwdin's projections of the states", "program": "our DFT code", "known_error": "In our tests on 61 crystals, our DFT code and VASP agreed within 0.05 eV on a centre and 1 point on a share nine times in ten, but another choice of orbitals often changes a share by 10 to 60% of itself, and typically moves a centre by 0.1 eV, or by 0.3 for an early metal's d and 0.7 for a metal's p."}, "notes": ["Our DFT code projects the states on free atoms' orbitals, made orthogonal by Löwdin's method, and our own script averages over energy, so counts and shares are approximate.", "A shell's centre is the mean energy of the middle 80% of its filled states, over all its element's atoms, and its marks are the means around their 10% and 90% points. Its count includes its share of the bonds, so a formally empty shell has one too.", "Energies are from the valence-band top, and states are counted down to −17 eV. A shell may have gaps between its marks, so its centre is a mean and needn't be a level. Weight in a distant band can pull a mark far out, and the centre too.", "The shares of the highest filled and the lowest empty state are means over any states that are degenerate with them. Those within 0.3 eV can differ, since a flatter band nearby can outweigh that state.", "The rest of the states lies in shells that aren't named, such as most elements' outer s, or in no orbital, as between the atoms. Most metals' empty p shells aren't projected on, so their neighbours' counts and shares take in part of that weight.", "These states are calculated without spin–orbit coupling, which would split W 5d."], "caution": "The crystal's structure or ground state is in some doubt; see the notes after the results.", "values": {"filled_shells": {"W 5d": {"electrons_per_atom": 4.9, "centre_eV": null, "lower_mark_eV": null, "upper_mark_eV": -1.1}, "Mo 4d": {"electrons_per_atom": 5.1, "centre_eV": -3.69, "lower_mark_eV": null, "upper_mark_eV": -1.2}, "S 3p": {"electrons_per_atom": 4.3, "centre_eV": -3.96, "lower_mark_eV": -6.3, "upper_mark_eV": -1.8}}, "shares_within_0.3_eV_of_the_valence_band_top_percent": {"S 3p": 35, "Mo 4d": 30, "W 5d": 28, "the rest": 6}, "shares_within_0.3_eV_of_the_conduction_band_bottom_percent": {"Mo 4d": 61, "S 3p": 29, "W 5d": 3, "the rest": 7}, "shares_of_the_highest_filled_state_percent": {"S 3p": 35, "Mo 4d": 35, "W 5d": 24, "the rest": 6}, "shares_of_the_lowest_empty_state_percent": {"Mo 4d": 80, "S 3p": 13, "the rest": 7}}, "structure": {"cell": {"a": 3.171, "c": 19.266}, "sites": [["W", "1a", 0, 0, 0], ["Mo", "1a", 0, 0, 0.3538], ["Mo", "1b", "1/3", "2/3", 0.6765], ["S", "1a", 0, 0, 0.5958], ["S", "1a", 0, 0, 0.7573], ["S", "1b", "1/3", "2/3", 0.0811], ["S", "1b", "1/3", "2/3", 0.273], ["S", "1b", "1/3", "2/3", 0.4346], ["S", "1b", "1/3", "2/3", 0.9189]], "relaxed_in": "r²SCAN+rVV10", "starting_structure": "a calculated one from the Alexandria database"}, "ground_state": {"method": "r²SCAN+rVV10", "program": "our DFT code", "energy_above_hull_meV_per_atom": 8, "magnetic_order": "none"}, "notes_on_the_results": {"notes": ["Part of W 5d lies far down, among the s bands, which pull its lower mark down to −9.5 eV, and can pull its centre too, which comes out at −3.81 eV, so neither is given as a value.", "Part of Mo 4d lies far down, among the s bands, which pull its lower mark down to −8.9 eV, so that isn't given as a value.", "The remaining notes are on the crystal's structure and ground state.", "At its size, the gap in r²SCAN+rVV10 is typically 20 to 40% too narrow, by our tests, and can be under half the real one."]}, "run_times": {"this_property": ["Our DFT code, r²SCAN+rVV10 single point with density of states (9 atoms, 243 k-points, 1,200-point k-mesh for the density of states): 15 s on 16 vCPUs (AMD EPYC)."]}}